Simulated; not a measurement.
{"formula": "KLaSnSe4", "space_group": "P2_1", "property": "Bader charges", "method": {"name": "r²SCAN+rVV10, with Bader's analysis of the density", "program": "our DFT code", "known_error": "In our tests on over 100 crystals, our DFT code's and VASP's mean charges of an element differed by 0.01 e in the median, and by about 0.3 e at most, in perchlorates, where our DFT code's match a calculation with all the electrons."}, "notes": ["A Bader charge is not an oxidation state: in a salt it's usually smaller, and in an alloy it also counts how the atoms share the space.", "Our own script averages the atoms' charges, and gives any maximum of the density on a bond between two like atoms of a non-metal or metalloid to those atoms.", "The values leave out spin–orbit coupling.", "The remaining notes are on the crystal's structure and ground state.", "The gap in r²SCAN+rVV10 is typically 20 to 30% too narrow, by our tests."], "values": {"mean_charges_e": {"K": 0.84, "La": 1.87, "Sn": 1.22, "Se": -0.98}, "mean_basin_volumes_Å3": {"K": 22.4, "La": 22.4, "Sn": 19.8, "Se": 38.4}}, "structure": {"cell": {"a": 7.141, "b": 7.223, "c": 8.886, "beta": 107.71}, "sites": [["K", "2a", 0.2533, 0, 0.4404], ["La", "2a", 0.2708, 1.003, 0.9436], ["Sn", "2a", 0.2722, 0.5328, 0.1831], ["Se", "2a", 0.0545, 0.6086, 0.9075], ["Se", "2a", 0.0656, 0.5507, 0.3626], ["Se", "2a", 0.464, 0.2811, 0.7661], ["Se", "2a", 0.4945, 0.2535, 0.2208]], "relaxed_in": "r²SCAN+rVV10", "starting_structure": "a calculated one from the Open Quantum Materials Database"}, "ground_state": {"method": "r²SCAN+rVV10", "program": "our DFT code", "energy_above_hull_meV_per_atom": 20, "magnetic_order": "none"}, "run_times": {"this_property": ["Our DFT code, r²SCAN+rVV10 single point with Bader charges (14 atoms, 96 k-points): 34 s on 16 vCPUs (Intel Xeon)."]}}